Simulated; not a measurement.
{"material": "amorphous SiO₂/largely crystalline HfO₂ with an oxide layer of 50% Ba and 50% W", "family": "dipole layers between amorphous silica and largely crystalline hafnia", "design": {"dopant": "Ba", "codopant": "W", "share": 50}, "added_cations_1e14_per_cm2": {"Ba": 3.63, "W": 3.63}, "method": "Learned potentials made this structure. NEP89 quenched the two films, and PET-MAD relaxed them, and then, with every mass set to 25 u, melted the middle of the stack at 5000 K, held it at 3200 K for 4.5 ps, cooled it to 1400 K in 9 ps and then to 100 K, and relaxed it. r²SCAN at 500 eV (PAW, Γ point, dipole correction) then relaxed it for up to 12 steps, towards 0.12 eV/Å. Atoms tagged 0 stayed where the potentials put them, and those tagged 2 moved as one body. The undoped stacks' and crystalline oxides' values were calculated beforehand in the DFT code, with the same PAW files. A threshold shift is the vacuum step of a blank, which is the same stack with a layer of HfO₂, less this stack's.", "check_against_measurements": "This method missed its check: for six elements, differences between mean shifts were 0.32 V off, where 0.25 was allowed and predicting no change gives 0.44. That supports a large change's direction, and not its size. The other quantities are unchecked. No measured shift was compared for Ba. No measured shift was compared for W.", "limits": "There is no silicon channel, gate metal or fixed charge, and the layer was put at the interface by hand. The potentials have no explicit long-range electrostatics. PET-MAD's energies favour large dipoles more than r²SCAN's do, so it probably exaggerates differences between layers. The slab's free faces can set its gap. The melt's height is fixed by an assumed volume for each oxide, which the added thickness mostly repeats.", "note": "This is one small glass. Its step scatters from glass to glass by 0.6 to 1.2 V, depending on the layer, so only the mean of many is a prediction. A state's shares are as the DFT code divides it among the atoms, and another division would give other shares.", "zero_of_the_shifts": "The blank only adds HfO₂ to HfO₂, which should shift nothing, yet its vacuum step lies 0.26 ± 0.05 V from that of the stack with no layer, for an unknown cause. So the zero of these shifts is unsure by about that much, and those from the blank were mostly more negative than the measured ones.", "threshold_shift_of_all_cells_V": {"mean": -0.804, "standard_error": 0.086, "cells": 128, "mean_from_the_stack_with_no_layer": -0.54}, "r2SCAN": {"vacuum_step_hafnia_less_silica_eV": 0.834, "slab_gap_eV": 2.765, "highest_filled_state_shares": {"O": 0.94, "Si": 0.0, "Hf": 0.06, "Ba": 0.0, "W": 0.0}, "lowest_empty_state_shares": {"O": 0.42, "Si": 0.02, "Hf": 0.01, "Ba": 0.0, "W": 0.54}, "threshold_shift_V": -2.335, "largest_force_left_eV_per_angstrom": 0.103, "dopants": {"Ba": {"effective_coordination_number": 5.26, "oxygen_bond_angstrom": 2.66, "share_of_its_oxygens_on_Si": 0.35, "share_of_its_oxygens_on_Hf": 0.5}, "W": {"effective_coordination_number": 4.78, "oxygen_bond_angstrom": 1.857, "share_of_its_oxygens_on_Si": 0.2, "share_of_its_oxygens_on_Hf": 0.5}}, "Si_O_Si_bridges": 44, "oxygens_on_one_Si": 8, "O_O_bonds": 0}, "structure_from_the_learned_potentials": {"cell_angstrom": [10.5, 10.5, 30.0], "elements": "O Si O O O O Si O O O Si O O O Si O O Si O Si O Si O O O Si O Si Si O Si Si O O O O Si O O O O O Si O O O O O Si Si Si Si O O O O O O O O Si O O Si Si Si O O Si O Si O O Hf O Hf Hf Hf Hf O Hf O Hf Hf O O Hf O Hf O Hf O Hf O O Hf O O O Hf O Hf O O O O O O O O O O Hf O O O O O O O O O O O Hf Hf Hf O Hf O O Hf O O O O Hf O Hf O Hf O O O O Ba Ba O O Ba W O O O O W O Ba O W O O O O W O O O", "tags": "010100001001101001000101011101000010001111011110110101011011111010010011112211221221121212112222111112212221122121222111122212211112121112222121111111111111111111111111", "positions_angstrom": [[2.121, 7.28, 5.138], [6.236, 8.722, 9.875], [10.264, 1.556, 7.873], [5.083, 2.392, 13.295], [2.691, 8.242, 7.628], [8.355, 8.876, 6.693], [4.831, 10.38, 6.022], [0.05, 10.174, 5.912], [7.241, 1.04, 12.635], [6.27, 8.581, 8.261], [0.687, 0.964, 6.65], [2.75, 1.265, 14.283], [1.543, 2.573, 9.731], [10.127, 7.461, 5.509], [1.748, 6.217, 10.732], [0.096, 8.623, 7.925], [5.405, 4.219, 6.288], [4.599, 5.062, 9.92], [1.073, 3.748, 7.478], [0.381, 2.865, 8.632], [3.674, 9.359, 5.444], [9.673, 4.466, 10.717], [3.021, 3.514, 5.615], [7.077, 7.496, 10.533], [0.8, 4.905, 5.154], [6.59, 2.0, 13.744], [7.416, 3.422, 13.839], [3.493, 2.578, 13.591], [0.868, 6.426, 5.722], [4.099, 3.549, 10.092], [1.425, 3.586, 5.903], [3.498, 0.993, 8.244], [4.831, 1.484, 5.548], [4.603, 10.494, 7.614], [6.972, 10.056, 10.456], [6.742, 6.724, 6.531], [9.913, 8.779, 6.463], [4.023, 2.496, 7.847], [3.44, 1.002, 9.855], [3.245, 5.914, 10.237], [6.002, 9.159, 12.758], [9.497, 4.106, 12.297], [6.857, 8.356, 6.775], [5.754, 5.294, 11.021], [1.534, 6.508, 12.293], [9.628, 3.301, 9.572], [8.42, 5.399, 10.328], [1.055, 6.288, 7.341], [4.525, 8.905, 12.13], [8.457, 4.636, 13.473], [1.317, 7.613, 8.231], [7.189, 6.038, 11.173], [0.813, 2.128, 5.5], [0.641, 5.096, 10.411], [2.126, 0.716, 7.392], [3.621, 10.21, 12.388], [2.794, 2.601, 12.086], [6.137, 9.443, 5.779], [8.69, 9.323, 12.306], [1.305, 7.52, 9.837], [2.306, 0.017, 13.307], [7.972, 1.206, 17.42], [3.763, 7.664, 12.828], [5.452, 5.758, 6.901], [7.285, 9.98, 12.135], [3.242, 7.932, 6.11], [4.287, 6.706, 6.295], [4.734, 8.646, 10.51], [4.372, 2.923, 6.304], [5.309, 5.519, 8.508], [2.98, 2.455, 10.503], [7.546, 5.833, 12.757], [4.41, 9.824, 21.152], [7.906, 5.774, 19.658], [2.578, 3.401, 22.841], [4.328, 4.815, 23.327], [4.344, 5.818, 19.386], [9.481, 3.166, 20.801], [4.328, 10.062, 23.34], [6.082, 5.927, 23.046], [6.151, 8.504, 20.762], [9.577, 3.398, 22.845], [0.828, 4.813, 23.327], [2.57, 8.307, 20.754], [2.577, 9.705, 19.228], [2.578, 0.675, 23.044], [9.501, 8.492, 20.701], [4.327, 8.689, 24.812], [0.936, 0.43, 19.489], [7.824, 3.44, 24.799], [4.309, 0.554, 19.432], [5.918, 1.782, 18.988], [9.579, 2.147, 24.428], [2.577, 8.649, 22.857], [4.324, 3.443, 24.797], [0.829, 10.061, 23.34], [2.64, 1.735, 19.063], [2.51, 6.989, 19.12], [0.666, 2.051, 20.616], [0.767, 5.832, 19.411], [6.505, 1.289, 15.197], [7.83, 4.813, 23.33], [0.828, 6.247, 24.857], [7.761, 9.701, 21.188], [4.328, 1.004, 24.857], [6.075, 3.403, 22.843], [6.076, 8.65, 22.857], [0.918, 4.574, 21.122], [7.844, 4.559, 21.267], [0.829, 1.003, 24.858], [0.831, 3.442, 24.797], [9.516, 4.431, 19.247], [2.578, 7.394, 24.436], [4.238, 4.532, 21.152], [7.834, 6.247, 24.86], [9.578, 0.67, 23.049], [6.08, 0.676, 23.046], [0.783, 7.301, 20.906], [7.651, 6.654, 16.953], [4.348, 2.0, 20.913], [0.871, 9.802, 21.218], [9.579, 5.925, 23.042], [9.576, 8.647, 22.855], [4.328, 6.248, 24.856], [6.137, 3.078, 20.689], [7.827, 10.061, 23.342], [6.078, 2.151, 24.427], [0.442, 7.198, 14.625], [2.627, 3.207, 20.658], [7.887, 2.092, 20.689], [7.679, 9.234, 17.364], [2.579, 2.152, 24.426], [5.455, 9.246, 18.801], [2.577, 5.927, 23.041], [2.65, 4.467, 19.049], [4.369, 7.252, 20.845], [9.686, 6.615, 16.249], [7.828, 1.002, 24.862], [9.58, 7.393, 24.436], [0.828, 8.688, 24.812], [6.08, 7.396, 24.438], [6.392, 7.095, 19.229], [7.823, 8.687, 24.813], [7.884, 7.206, 21.099], [4.768, 6.545, 17.509], [2.992, 8.537, 16.976], [1.958, 3.09, 16.748], [9.301, 0.252, 15.351], [3.276, 3.791, 14.586], [10.148, 10.104, 10.598], [2.061, 7.379, 13.876], [2.929, 6.518, 15.098], [9.744, 9.846, 19.176], [6.126, 4.584, 19.332], [5.489, 8.377, 15.977], [9.345, 10.308, 16.996], [5.853, 3.333, 16.765], [5.392, 5.442, 15.156], [0.524, 5.671, 17.266], [6.362, 7.999, 17.457], [10.052, 8.586, 16.722], [2.216, 9.187, 14.357], [0.367, 0.837, 17.482], [4.605, 0.716, 17.166], [6.186, 1.647, 17.057], [1.015, 0.138, 12.45], [9.063, 5.235, 14.825], [9.52, 7.005, 19.151]]}, "structure_after_r2SCAN": {"cell_angstrom": [10.5, 10.5, 30.0], "elements": "O Si O O O O Si O O O Si O O O Si O O Si O Si O Si O O O Si O Si Si O Si Si O O O O Si O O O O O Si O O O O O Si Si Si Si O O O O O O O O Si O O Si Si Si O O Si O Si O O Hf O Hf Hf Hf Hf O Hf O Hf Hf O O Hf O Hf O Hf O Hf O O Hf O O O Hf O Hf O O O O O O O O O O Hf O O O O O O O O O O O Hf Hf Hf O Hf O O Hf O O O O Hf O Hf O Hf O O O O Ba Ba O O Ba W O O O O W O Ba O W O O O O W O O O", "tags": "010100001001101001000101011101000010001111011110110101011011111010010011112211221221121212112222111112212221122121222111122212211112121112222121111111111111111111111111", "positions_angstrom": [[2.121, 7.28, 5.138], [6.284, 8.752, 9.861], [10.264, 1.556, 7.873], [5.128, 2.539, 13.198], [2.691, 8.242, 7.628], [8.355, 8.876, 6.693], [4.831, 10.38, 6.022], [0.05, 10.174, 5.912], [7.224, 1.154, 12.432], [6.27, 8.581, 8.261], [0.687, 0.964, 6.65], [2.803, 1.381, 14.19], [1.562, 2.618, 9.712], [10.127, 7.461, 5.509], [1.725, 6.212, 10.669], [0.096, 8.623, 7.925], [5.405, 4.219, 6.288], [4.582, 5.064, 9.904], [1.073, 3.748, 7.478], [0.381, 2.865, 8.632], [3.674, 9.359, 5.444], [9.628, 4.495, 10.656], [3.021, 3.514, 5.615], [7.114, 7.512, 10.497], [0.8, 4.905, 5.154], [6.636, 2.097, 13.598], [7.499, 3.485, 13.715], [3.545, 2.709, 13.528], [0.868, 6.426, 5.722], [4.168, 3.527, 10.057], [1.425, 3.586, 5.903], [3.498, 0.993, 8.244], [4.831, 1.484, 5.548], [4.603, 10.494, 7.614], [7.068, 10.074, 10.376], [6.742, 6.724, 6.531], [9.913, 8.779, 6.463], [4.023, 2.496, 7.847], [3.43, 1.013, 9.847], [3.174, 5.854, 10.082], [6.087, 9.194, 12.664], [9.562, 4.206, 12.246], [6.857, 8.356, 6.775], [5.668, 5.398, 11.049], [1.624, 6.414, 12.238], [9.622, 3.279, 9.562], [8.296, 5.313, 10.257], [1.055, 6.288, 7.341], [4.585, 9.004, 12.075], [8.522, 4.723, 13.436], [1.317, 7.613, 8.231], [7.154, 6.054, 11.145], [0.813, 2.128, 5.5], [0.541, 5.198, 10.268], [2.126, 0.716, 7.392], [3.776, 10.356, 12.364], [2.805, 2.735, 12.042], [6.137, 9.443, 5.779], [8.761, 9.45, 12.281], [1.327, 7.572, 9.836], [2.392, 0.152, 13.181], [8.141, 1.429, 17.149], [3.765, 7.773, 12.712], [5.452, 5.758, 6.901], [7.343, 10.067, 12.068], [3.242, 7.932, 6.11], [4.287, 6.706, 6.295], [4.775, 8.739, 10.455], [4.372, 2.923, 6.304], [5.309, 5.519, 8.508], [3.0, 2.482, 10.484], [7.577, 5.897, 12.706], [4.548, 10.107, 20.82], [8.015, 6.042, 19.281], [2.709, 3.675, 22.513], [4.459, 5.09, 22.999], [4.458, 6.107, 19.109], [9.594, 3.453, 20.482], [4.459, 10.337, 23.012], [6.214, 6.202, 22.719], [6.28, 8.783, 20.455], [9.708, 3.672, 22.517], [0.959, 5.087, 22.999], [2.685, 8.595, 20.441], [2.706, 9.996, 18.921], [2.709, 0.95, 22.716], [9.621, 8.763, 20.355], [4.458, 8.963, 24.484], [1.058, 0.712, 19.172], [7.955, 3.714, 24.472], [4.413, 0.853, 19.131], [6.086, 2.017, 18.717], [9.71, 2.421, 24.101], [2.708, 8.924, 22.529], [4.456, 3.718, 24.47], [0.96, 10.335, 23.012], [2.749, 2.025, 18.771], [2.641, 7.28, 18.822], [0.768, 2.337, 20.278], [0.91, 6.103, 19.114], [6.597, 1.303, 14.993], [7.961, 5.087, 23.002], [0.959, 6.522, 24.53], [7.89, 9.969, 20.846], [4.46, 1.278, 24.529], [6.206, 3.677, 22.515], [6.207, 8.925, 22.529], [1.038, 4.852, 20.805], [7.962, 4.844, 20.92], [0.96, 1.277, 24.531], [0.962, 3.716, 24.47], [9.645, 4.7, 18.903], [2.71, 7.668, 24.108], [4.366, 4.819, 20.827], [7.965, 6.521, 24.533], [9.709, 0.944, 22.721], [6.211, 0.95, 22.719], [0.88, 7.58, 20.57], [7.712, 6.844, 16.751], [4.473, 2.298, 20.597], [0.999, 10.082, 20.886], [9.71, 6.2, 22.715], [9.707, 8.921, 22.528], [4.459, 6.523, 24.528], [6.276, 3.364, 20.384], [7.958, 10.335, 23.014], [6.21, 2.425, 24.1], [0.398, 7.325, 14.391], [2.743, 3.485, 20.349], [8.016, 2.365, 20.393], [7.808, 9.464, 16.967], [2.71, 2.426, 24.098], [5.591, 9.516, 18.459], [2.708, 6.202, 22.714], [2.758, 4.758, 18.751], [4.485, 7.545, 20.55], [9.746, 6.868, 16.153], [7.96, 1.276, 24.534], [9.711, 7.668, 24.108], [0.96, 8.963, 24.484], [6.211, 7.67, 24.11], [6.475, 7.365, 18.937], [7.955, 8.962, 24.486], [8.046, 7.469, 20.727], [4.871, 6.825, 17.217], [3.135, 8.869, 16.694], [1.835, 3.459, 16.524], [9.458, 0.509, 15.038], [3.323, 3.953, 14.471], [10.161, 10.2, 10.52], [2.047, 7.476, 13.744], [2.889, 6.667, 15.01], [9.878, 10.105, 18.832], [6.242, 4.844, 18.991], [5.602, 8.595, 15.652], [9.498, 10.554, 16.681], [6.079, 3.518, 16.429], [5.437, 5.656, 14.982], [0.698, 5.918, 16.986], [6.452, 8.276, 17.164], [10.214, 8.841, 16.414], [2.181, 9.309, 14.166], [0.513, 1.093, 17.16], [4.714, 0.973, 16.917], [6.337, 1.846, 16.823], [1.198, 0.314, 12.19], [9.132, 5.343, 14.762], [9.648, 7.27, 18.712]]}, "run_times": ["melt and quench of 2 cells with the learned potential PET-MAD, 64 runs (168 atoms): 2,217 to 6,016 s each on 4 vCPUs (AMD EPYC, Intel Xeon).", "r²SCAN relaxation, 128 runs (168 atoms): 144 to 1,282 s each on 16 vCPUs (AMD EPYC, Intel Xeon).", "HSE06 single point, 4 runs (168 atoms): 447 to 1,241 s each on 16 vCPUs (AMD EPYC, Intel Xeon)."]}